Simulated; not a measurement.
{"formula": "Sc4MgRu2Ga", "space_group": "R-3m", "property": "relaxed structure and formation energy", "method": {"name": "r²SCAN", "program": "dft", "known_error": "On alloys and other crystals with few anions or none in our tests, it missed measured formation enthalpies by 0.05 eV per atom and volumes by 1.5% on average. Its competing phases and elements may have used any of our builds. Put on one zero, their energies agreed within 0.13 meV per atom in nine of ten, but about one magnetic run in fifty ended in another state."}, "notes": ["A learned potential took the relaxation's first steps, and DFT finished it. No distortion of lower symmetry was looked for, except any that an order of spins or orbitals brings, so the crystal may be unstable against one.", "The hull is built from a list of measured and predicted phases of these elements, in the same method. Most of those were relaxed by a learned potential and then loosely by DFT, which in a few left the potential's cell as it was.", "In our tests the cohesive energies of 22 transition metals missed by 0.4 eV per atom on average, and a compound carries its elements' errors in proportion.", "The states at the Fermi level are averaged over about 0.1 eV.", "A label such as Sc1 counts that element's sites, in the structure's order.", "Our list of phases has no other structure of this formula, so none was compared."], "values": {"formation_energy_eV_per_atom": -0.48, "energy_above_hull_meV_per_atom": 86, "cohesive_energy_eV_per_atom": 4.64, "band_gap_eV": 0.0, "states_at_fermi_level_per_eV_per_atom": 0.46, "unenhanced_sommerfeld_coefficient_mJ_per_K2_per_mol_of_atoms": 1.09, "density_g_per_cm3": 5.5, "volume_Å3_per_atom": 17.97, "magnetic_order": "none", "dimensions_of_bonding": 3, "is_polar": false, "nearest_neighbours_Å": {"Sc–Ga": 2.83, "Sc–Ru": 2.84, "Sc–Mg": 2.87}, "neighbours": {"Sc1": "3 Ga at 2.85 Å, 4 Ru (1 at 2.85 and 3 at 2.86 Å), 1 Mg at 2.90 Å and 6 Sc (3 at 3.27 and 3 at 3.29 Å)", "Sc2": "1 Ga at 2.83 Å, 4 Ru (3 at 2.84 and 1 at 2.92 Å), 3 Mg at 2.87 Å and 6 Sc (3 at 3.29 and 3 at 3.35 Å)", "Mg": "8 Sc (6 at 2.87 and 2 at 2.90 Å) and 6 Ru at 3.30 Å", "Ru": "8 Sc at 2.84 to 2.92 Å, 3 Ga at 3.30 Å and 3 Mg at 3.30 Å", "Ga": "8 Sc (2 at 2.83 and 6 at 2.85 Å) and 6 Ru at 3.30 Å"}, "lowest_mixture_of_other_formulas": [{"formula": "Sc2RuGa", "space_group": "P4/mmm", "share_of_atoms": 0.5, "formation_energy_eV_per_atom": -0.706, "structure_is_by_analogy": true}, {"formula": "Sc2MgRu", "space_group": "P4/mmm", "share_of_atoms": 0.5, "formation_energy_eV_per_atom": -0.425, "structure_is_from": "the Materials Project"}], "energy_above_that_mixture_meV_per_atom": 86}, "structure": {"cell": {"a": 4.654, "c": 22.995}, "sites": [["Sc", "6c", 0, 0, 0.126], ["Sc", "6c", 0, 0, 0.3769], ["Mg", "3a", 0, 0, 0], ["Ru", "6c", 0, 0, 0.25], ["Ga", "3b", 0, 0, 0.5]], "relaxed_in": "r²SCAN", "before_relaxation": {"source": "a calculated one from the Alexandria database", "space_group": "R-3m", "cell": {"a": 4.67, "c": 23.113}, "sites": [["Sc", "6c", 0, 0, 0.1259], ["Sc", "6c", 0, 0, 0.3769], ["Mg", "3a", 0, 0, 0], ["Ru", "6c", 0, 0, 0.2503], ["Ga", "3b", 0, 0, 0.5]]}}, "notes_on_the_results": {"notes": ["The formation energy is relative to hcp Sc (ferromagnetic in r²SCAN, unlike the real metal; the moments lower that metal by about 40 meV per Sc atom), hcp Mg, hcp Ru and α-Ga.", "No lower state came from starting with parallel or opposed spins."]}, "run_times": {"relaxation_and_ground_state": ["The learned potential PET-MAD, first guess at the structure, which DFT may not use (8 atoms): 16 s on 4 vCPUs (AMD EPYC).", "r²SCAN single point, 9 runs: from 8 s (8 atoms, 256 k-points, light settings) to 29 s (16 atoms, 128 k-points, spin-polarised, light settings) on 4 vCPUs (AMD EPYC), summing to 2.6 min.", "r²SCAN single point, 2 runs (16 atoms, 128 k-points, spin-polarised, light settings): 12 to 14 s each on 16 vCPUs (AMD EPYC).", "r²SCAN relaxation (8 atoms, 256 k-points, 4 steps): 19 s on 4 vCPUs (Intel Xeon).", "r²SCAN single point with band energies (8 atoms, 338 k-points, bands at 154 k-points): 15 s on 4 vCPUs (AMD EPYC).", "Together these used 21 vCPU-minutes."]}}